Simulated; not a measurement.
{"formula": "NiRuZnAl", "space_group": "Pmmm", "property": "relaxed structure and formation energy", "method": {"name": "r²SCAN", "program": "dft", "known_error": "On alloys and other crystals with few anions or none in our tests, it missed measured formation enthalpies by 0.05 eV per atom and volumes by 1.5% on average. Its competing phases and elements may have used any of our builds. Put on one zero, their energies agreed within 0.13 meV per atom in nine of ten, but about one magnetic run in fifty ended in another state."}, "notes": ["A learned potential took the relaxation's first steps, and DFT finished it. No distortion of lower symmetry was looked for, except any that an order of spins or orbitals brings, so the crystal may be unstable against one.", "The hull is built from a list of measured and predicted phases of these elements, in the same method. Most of those were relaxed by a learned potential and then loosely by DFT, which in a few left the potential's cell as it was.", "In our tests the cohesive energies of 22 transition metals missed by 0.4 eV per atom on average, and a compound carries its elements' errors in proportion.", "The states at the Fermi level are averaged over about 0.1 eV.", "Our list of phases has no other structure of this formula, so none was compared."], "values": {"formation_energy_eV_per_atom": -0.447, "energy_above_hull_meV_per_atom": 48, "cohesive_energy_eV_per_atom": 4.45, "band_gap_eV": 0.0, "states_at_fermi_level_per_eV_per_atom": 0.42, "unenhanced_sommerfeld_coefficient_mJ_per_K2_per_mol_of_atoms": 1.0, "density_g_per_cm3": 8.35, "volume_Å3_per_atom": 12.53, "magnetic_order": "none", "dimensions_of_bonding": 3, "is_polar": false, "nearest_neighbours_Å": {"Ni–Zn": 2.52, "Ru–Al": 2.52}, "neighbours": {"Ni": "4 Zn at 2.52 Å, 4 Al at 2.55 Å and 4 Ru at 2.86 Å", "Ru": "4 Al at 2.52 Å, 4 Zn at 2.55 Å, 4 Ni at 2.86 Å and 2 Ru at 3.07 Å", "Zn": "4 Ni at 2.52 Å, 4 Ru at 2.55 Å and 4 Al at 2.86 Å", "Al": "4 Ru at 2.52 Å, 4 Ni at 2.55 Å and 4 Zn at 2.86 Å"}, "shortest_distances_of_other_pairs_Å": {"Ni–Ni": 3.07, "Zn–Zn": 3.07, "Al–Al": 3.07}, "lowest_mixture_of_other_formulas": [{"formula": "NiRu2Al3", "space_group": "Cmmm", "share_of_atoms": 0.5, "formation_energy_eV_per_atom": -0.782, "structure_is_from": "Alexandria"}, {"formula": "NiZn", "space_group": "P4/mmm", "share_of_atoms": 0.333, "formation_energy_eV_per_atom": -0.254, "structure_is_from": "the Materials Project"}, {"formula": "RuZn3", "space_group": "I4/mmm", "share_of_atoms": 0.111, "formation_energy_eV_per_atom": -0.175, "structure_is_from": "the Materials Project"}, {"formula": "Ru", "share_of_atoms": 0.056}], "energy_above_that_mixture_meV_per_atom": 48}, "structure": {"cell": {"a": 3.067, "b": 4.007, "c": 4.078}, "sites": [["Ni", "1a", 0, 0, 0], ["Ru", "1g", 0, 0.5, 0.5], ["Zn", "1f", 0.5, 0.5, 0], ["Al", "1d", 0.5, 0, 0.5]], "relaxed_in": "r²SCAN", "before_relaxation": {"source": "a calculated one from the Alexandria database", "space_group": "Pmmm", "cell": {"a": 3.104, "b": 4.045, "c": 4.127}, "sites": [["Ni", "1a", 0, 0, 0], ["Ru", "1g", 0, 0.5, 0.5], ["Zn", "1f", 0.5, 0.5, 0], ["Al", "1d", 0.5, 0, 0.5]]}}, "notes_on_the_results": {"notes": ["The formation energy is relative to ferromagnetic fcc Ni, hcp Ru, hcp Zn and fcc Al.", "No lower state came from starting with parallel or opposed spins."]}, "run_times": {"relaxation_and_ground_state": ["The learned potential PET-OMat, first guess at the structure, which DFT may not use (4 atoms): 7 s on 4 vCPUs (Intel Xeon).", "r²SCAN single point, 9 runs: from 6 s (4 atoms, 160 k-points, spin-polarised) to 17 s (8 atoms, 288 k-points, spin-polarised, light settings) on 4 vCPUs (AMD EPYC), summing to 99 s.", "r²SCAN relaxation (4 atoms, 756 k-points, 5 steps): 14 s on 4 vCPUs (AMD EPYC).", "r²SCAN relaxation (4 atoms, 4,224 k-points, 5 steps): 10 s on 16 vCPUs (AMD EPYC).", "r²SCAN single point with band energies (4 atoms, 882 k-points, bands at 654 k-points): 14 s on 4 vCPUs (AMD EPYC).", "Together these used 12 vCPU-minutes."]}}